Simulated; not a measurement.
{"formula": "MnFe6Ge6", "space_group": "P6/mmm", "property": "pair of antisites", "of": {"defect": "Fe and Mn on each other's sites", "charge": 0}, "method": {"name": "r²SCAN supercell, relaxed in a fixed cell", "program": "dft", "known_error": "It wasn't checked against measurement; in our tests larger cells changed it by up to 0.52 eV, and may change it by more where the two atoms aren't neighbours or leave their sites."}, "notes": ["Two nearby atoms of unlike elements, from among Fe, Ge and Mn, were exchanged in a ferromagnetic supercell of 52 atoms that repeats every 9.5 Å, and all atoms were relaxed in the fixed cell.", "An element's sites are numbered in the order in which the structure lists them.", "The remaining notes are on the crystal's structure and ground state.", "r²SCAN puts the magnetic metals Cr, Fe and Co too low in energy beside many of their compounds, so one that has been made can seem unstable, most of all where that element is among its competing phases.", "r²SCAN can give a metal moments that are too large, or that the real one lacks, and can choose the wrong order."], "values": {"energy_to_exchange_two_nearby_atoms_eV": 0.79}, "structure": {"cell": {"a": 5.012, "c": 8.121}, "sites": [["Mn", "1a", 0, 0, 0], ["Fe", "6i", 0.5, 0, 0.2484], ["Ge", "2c", "1/3", "2/3", 0], ["Ge", "2d", "1/3", "2/3", 0.5], ["Ge", "2e", 0, 0, 0.3383]], "relaxed_in": "r²SCAN", "starting_structure": "a calculated one, made by putting other elements into a structure from the Materials Project or the Crystallography Open Database and relaxing it with the learned potential PET-OMat"}, "ground_state": {"method": "r²SCAN", "program": "dft", "energy_above_hull_meV_per_atom": 37, "magnetic_order": "ferromagnetic"}, "notes_on_the_results": {"notes": ["The cheapest pair that stays exchanged is Fe–Mn (3.22 Å), whose exchange takes 0.79 eV.", "The mean distance to the atoms that were nearest to each site goes from 2.52 to 2.52 Å with Mn on Fe's site (4 Fe and 6 Ge) and from 2.86 to 2.82 Å with Fe on Mn's site (8 Ge, which end at 2.66 to 2.87 Å).", "The exchanged atoms' moments: Mn +2.7 μB, against +4.0 on its own site; Fe +2.9 μB, against +2.4 on its own site. Each is counted in a sphere whose size follows the atom's shortest bond, so part of a change can come from that. It changes the crystal's net moment by −1.18 μB.", "A learned potential (PET-OMat) gave DFT its first guesses, and found no other low minimum by pushing the atoms around this pair, leaving aside any in which it goes back. Also relaxed: Ge3–Mn (5.37 Å), 0.57 eV higher; Ge3–Mn (5.72 Å), 1.29 eV higher. Part of that comparison is only on the relaxation's coarser k-points. Ge3–Mn (2.75 Å) doesn't count, since on relaxing one of the two atoms goes back to its own site. Further pairs were relaxed only with that potential, which puts Ge2–Mn (4.99 Å), Ge1–Mn (2.89 Å), Fe–Ge1 (2.48 Å) and 2 more higher, though it can misrank them."]}, "run_times": {"this_property": ["The learned potential PET-OMat, relaxations of a supercell with an antisite pair, 2 runs (52 atoms): 27 s (7 defect positions) and 48 s (2 defect positions) on 16 vCPUs (AMD EPYC).", "r²SCAN relaxation in a fixed cell, 2 runs (52 atoms, 3×3×3 k-mesh, spin-polarised): 6 s (3 steps) and 7 s (4 steps) on one H100 GPU.", "r²SCAN relaxation in a fixed cell, 4 runs (52 atoms, 3×3×3 k-mesh, spin-polarised): from 95 s (5 steps) to 15 min (9 steps) on 16 vCPUs, summing to 21 min.", "r²SCAN single point (52 atoms, 3×3×3 k-mesh, spin-polarised): 6 s on one H100 GPU.", "r²SCAN single point, 3 runs (52 atoms, spin-polarised): from 80 s (3×3×3 k-mesh) to 6.6 min (6×6×6 k-mesh) on 16 vCPUs (AMD EPYC), summing to 12 min.", "r²SCAN single point, 5 runs (spin-polarised): from 14 s (13 atoms, 108 k-points) to 3.1 min (52 atoms, 3×3×3 k-mesh) on 4 vCPUs, summing to 10 min.", "Together these used 9.7 vCPU-hours and 19 s of an H100.", "Its runs, timed or not, include those on the perfect crystal."]}}